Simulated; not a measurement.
{"formula": "Rb2PtF6", "space_group": "P-3m1", "property": "lattice thermal conductivity", "of": {"temperature_K": 600}, "method": {"name": "the phonons' Boltzmann equation with three-phonon, four-phonon and isotope scattering, and wave-like tunnelling between branches, on forces from r²SCAN", "program": "The DFT code, phono3py 4.13 and FourPhonon 1.3, with our own scripts for the force constants", "known_error": "In our tests near 300 K, some in PBEsol, crystals that were too anharmonic for this method or had imaginary modes came out at 0.3 to 4 times the measured value."}, "notes": ["The crystal is taken as perfectly ordered, and any mixing of its elements on one kind of site, as in a solid solution, would usually lower the conductivity, and greatly if their masses differ widely.", "Wavevectors q are in the reciprocal axes of the conventional cell.", "The values leave out spin–orbit coupling.", "The remaining notes are on the crystal's structure and ground state.", "In our tests on compounds of Rh, Ir, Pd, Pt or Au with oxygen or a halogen, the gap in r²SCAN was typically 30 to 50% narrower than HSE06's, which may itself be too wide.", "With spin–orbit coupling a gap in r²SCAN is usually too narrow, so it needn't be nearer the real one than the gap without."], "caution": "Some of these results are doubtful; see the notes after them.", "structure": {"cell": {"a": 5.95, "c": 4.769}, "sites": [["Rb", "2d", "1/3", "2/3", 0.2891], ["Pt", "1a", 0, 0, 0], ["F", "6i", 0.1589, 0.8411, 0.7785]], "relaxed_in": "r²SCAN", "starting_structure": "a calculated one from the Materials Project"}, "values": {"conductivity_W_per_m_K": null}, "ground_state": {"method": "r²SCAN", "program": "dft", "energy_above_hull_meV_per_atom": 0, "magnetic_order": "none"}, "notes_on_the_results": {"notes": ["The conductivity isn't settled, since at 600 K the calculated widths of its phonons are on average 16.1% of their frequencies, counting none as over 100%, and we trust this perturbation theory only up to 8%. Without four-phonon scattering, whose calculated rates are unsure once they are so high, the mean width would be 3.9%. The fitted force constants give no imaginary phonon.", "The solution itself came to 0.59 W/(m K), as a mean over directions. That and the figures below may be far off, and count as no values. In our tests, crystals that were too anharmonic mostly came out at 0.4 to 0.9 times their measured conductivities, but CuI at 4 times. The force constants were fitted to the forces in 100 randomly displaced supercells, with Born charges found by perturbation theory with r²SCAN.", "By direction, the solution came to 0.64 W/(m K) in the plane of a and b, and 0.49 along c.", "The heat capacity is 2.44 MJ/(m³ K). In displacements as large as classical thermal motion's, the cubic forces are 27% of the harmonic ones. The strongest bonds set that figure, which says little of a loosely held atom. Over all the modes, most of which carry little heat, the phonons' widths are on average 16.1% of their frequencies, and would be 3.9% without four-phonon scattering. Four-phonon collisions make 33% of the scattering of those that carry the heat.", "Half of the heat is carried by phonons below 41 cm⁻¹, and nine tenths below 103, in a spectrum that reaches 602 and whose widest gap runs from 289 to 543. Half is carried by free paths of over 3.5 nm, in modes that hold 1.5% of the heat capacity. Half is carried by phonons that are faster than 1.6 km/s, and half by those that live longer than 2.0 ps. These medians follow whichever modes still carry the heat, so more scattering can raise them.", "By frequency, in steps of 25 cm⁻¹ from zero, the shares of the heat are 22, 45, 17, 5, 1, 0, 0, 1, 2 and 2%, with 4% above 250. By branch, counted from the lowest at each wavevector, the first 6 carry 19, 32, 32, 1, 2 and 2%, and the other 21 together 12%.", "These are the 8 modes with the largest shares of the heat on this mesh of 1,053 wavevectors, each with its number of equivalent wavevectors, its frequency, speed and lifetime, and their joint share: branch 3 at q = (1/9, 0, 0), ×6, 23 cm⁻¹, 3.1 km/s, 6.0 ps, 5.4%; branch 3 at q = (0, 1/9, 1/13), ×6, 28 cm⁻¹, 3.0 km/s, 3.8 ps, 2.5%; branch 2 at q = (1/9, 0, 0), ×6, 13 cm⁻¹, 1.8 km/s, 7.4 ps, 2.2%; branch 3 at q = (1/9, 1/9, 1/13), ×12, 41 cm⁻¹, 2.8 km/s, 2.4 ps, 2.1%; branch 3 at q = (1/9, 1/9, 0), ×6, 39 cm⁻¹, 2.9 km/s, 3.3 ps, 1.7%; branch 3 at q = (1/9, 0, 1/13), ×6, 26 cm⁻¹, 2.8 km/s, 3.0 ps, 1.7%; branch 3 at q = (0, 0, 1/13), ×2, 15 cm⁻¹, 2.7 km/s, 9.9 ps, 1.6%; branch 1 at q = (1/9, 0, 0), ×6, 11 cm⁻¹, 1.6 km/s, 6.5 ps, 1.4%. The modes nearest Γ also stand for the longer waves that the mesh misses, so their shares, and those of the lowest frequencies, depend on the mesh. The four-phonon rates are sampled at random, so the lifetime and share of a mode that is scattered mostly that way can be far off.", "It would be 94% higher without four-phonon scattering, the same with one isotope of each element, and the same by relaxation times. The rise without four-phonon scattering is more than those collisions' share suggests, partly since it rests on modes with little other scattering, which are sampled coarsely. Tunnelling between modes gives 41% of it, or 0.24 W/(m K), which is left out of the shares of the heat above. Our own correction for the longest sound waves, which phono3py's mesh samples poorly, gives 6% of the conductivity. In grains of 100 nm, whose walls scatter every phonon, it is 0.57 W/(m K), or 97% as much. That includes 0.24 W/(m K) of tunnelling, which was calculated again with the walls' scattering added to the modes' widths. Of the heat in those grains, tunnelling aside, half is carried below 42 cm⁻¹ and nine tenths below 113, and the lowest three branches carry 82%. With tunnelling, the conductivity within such a grain is 0.62 W/(m K) along a, 0.62 along b and 0.48 along c. Tunnelling isn't calculated again for the mean values without four-phonon scattering and with one isotope of each element, but is held at 0.24 W/(m K).", "By the fitted force constants, the lowest optical mode at Γ is 76 cm⁻¹, moving the atoms mostly along c, with 100% of its kinetic energy on Rb; and the lowest mode of the waves that double the cell, at M, is 41 cm⁻¹, moving the atoms mostly along c, with 59% of its kinetic energy on Pt and 32% on F. A mode can be low because its atoms are heavy, so these shares needn't show which atom is held most loosely.", "At 600 K its phonons are strongly damped. Heat then also shifts their frequencies, which is left out, and can change the value by a third or more.", "A separate calculation of its harmonic spectrum, by frozen waves, found no imaginary mode at its own wavevectors."]}, "run_times": {"this_property": ["Drawing of randomly displaced supercells: 1 s on 4 vCPUs (Intel Xeon).", "r²SCAN single point, 102 runs: from 8 s (27 atoms, 2×2×2 k-mesh) to 28 s (45 atoms, 2×2×2 k-mesh) on 4 vCPUs (AMD EPYC), summing to 27 min.", "r²SCAN single point, 2 runs (45 atoms, 9 k-points): 9 s each on 16 vCPUs (AMD EPYC).", "r²SCAN DFPT permittivity and Born charges with their ground state (9 atoms, 80 k-points, further k-points of its own for the field's response): 15 s on 4 vCPUs (AMD EPYC).", "phono3py and FourPhonon, phonon Boltzmann transport with three-phonon scattering and randomly sampled four-phonon processes, after a fit of force constants to given forces (9 atoms, 1,053 three-phonon q-points): 3.2 min on 16 vCPUs (Intel Xeon).", "Together these used 2.8 vCPU-hours."]}}